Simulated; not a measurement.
{"formula": "RbRhIO6", "space_group": "P312", "property": "a calculation that gave no result", "of": {"calculation": "magnetocrystalline anisotropy", "settings": {"functional": "r2SCAN", "self-consistent": false}}, "method": {"name": "magnetocrystalline anisotropy, for the crystal as relaxed in r²SCAN", "program": "dft"}, "notes": ["The remaining notes are on the crystal's structure and ground state.", "The magnetic orders were compared without spin–orbit coupling, which is strong on Rh, and can change which is lowest.", "r²SCAN can choose the wrong magnetic order, or give one to a crystal that really has none."], "caution": "The crystal's structure or ground state is in some doubt; see the notes after the results.", "structure": {"cell": {"a": 5.174, "c": 6.39}, "sites": [["Rb", "1a", 0, 0, 0], ["Rh", "1d", "1/3", "2/3", 0.5], ["I", "1f", "2/3", "1/3", 0.5], ["O", "6l", 0.3831, 0.0116, 0.6689]], "relaxed_in": "r²SCAN", "starting_structure": "a calculated one from the Open Quantum Materials Database"}, "ground_state": {"method": "r²SCAN", "program": "dft", "energy_above_hull_meV_per_atom": 52, "magnetic_order": "ferromagnetic", "kind_of_order_is_decided_in_this_method": false}, "notes_on_the_results": {"notes": ["The anisotropy is not settled, since second variation couldn't be solved, and self-consistent runs alone aren't made for an order of so low a symmetry. The finest k-mesh has 90 points, with a smearing of 0.05 eV.", "The remaining notes are on the crystal's structure and ground state.", "The magnetic order is undecided, since the lowest states are too close to rank with confidence.", "A distortion to a lower symmetry strains the crystal by up to 1.7% and shifts atoms by up to 0.06 Å, which is averaged out in the structure that is given.", "Without a U, the gap in r²SCAN of a compound with moments on an open d shell can be several times too narrow."]}, "run_times": {"this_calculation": ["r²SCAN single point with force-theorem magnetic anisotropy, stopped by an error (9 atoms, 90 k-points, spin-polarised): 29 s on 16 vCPUs (Intel Xeon).", "r²SCAN single point (9 atoms, 90 k-points, spin-polarised): 37 s on 4 vCPUs (Intel Xeon).", "pymatgen, Ewald sums of magnetic dipoles: 1 s on 4 vCPUs (AMD EPYC).", "Together these used 10 vCPU-minutes."]}}